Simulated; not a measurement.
{"formula": "Cu5Cr2O10", "space_group": "P-1", "property": "surface energy and work function", "of": {"face": "(0 1 0)", "termination": "O (out of CuO), with O (out of CrO) at 1.01 Å, Cr (out of CrO) at 1.33 Å, O at 1.76 Å, Cu (out of CuO) at 2.27 Å and O at 2.60 Å beneath it as cut"}, "method": {"name": "r²SCAN on a slab", "program": "dft", "known_error": "In our r²SCAN tests on four faces of Fe and Ni, work functions were 0.25 to 1.0 eV too low, and Fe's mean surface energy matched measurement; other magnets' are untested."}, "notes": ["The slab was started in the crystal's magnetic order, and no other was tried at the face.", "The surface stress is rough: in our test on one face of a metal, it went from 0.8 to 1.9 N/m with the mesh and the thickness.", "The moments are sizes, for each element's outermost atoms, however deep those lie. Each is within a sphere whose radius is about 0.4 of its atom's shortest bond, so a change in that bond at the face changes the value by that alone.", "The cut isn't flat, but goes round some atoms.", "The cut breaks 14.5 Cu–O (1.93 to 2.31 Å) bonds per nm², for the two new faces together.", "The slab's atoms weren't shaken in DFT, so any distortion that orders the orbitals at the face may have been missed. In our tests with a U on six faces whose ions have a choice of orbitals, shaking lowered two surface energies, by 12 and 23%.", "The slab is bare and stoichiometric. A learned potential (PET-OMat) chose its cut and starting positions, from which r²SCAN relaxed it. A reconstruction may have been missed, and no other thickness was tried.", "The remaining notes are on the crystal's structure and ground state.", "r²SCAN binds monovalent Cu in oxides too weakly against divalent Cu and the metal, by about 0.1 eV for each Cu atom in our test against measurement. So it makes Cu₂O unstable against CuO and Cu, though the real one is stable.", "Without a U, r²SCAN can turn an insulating oxide or halide with moments into a metal.", "r²SCAN can give a metal moments that are too large, or that the real one lacks, and can choose the wrong order."], "caution": "Some of these results are doubtful; see the notes after them.", "structure": {"cell": {"a": 5.302, "b": 5.317, "c": 7.865, "alpha": 90.94, "beta": 98.05, "gamma": 111.22}, "sites": [["Cu", "1a", 0, 0, 0], ["Cu", "2i", 0.232, 0.1307, 0.6541], ["Cu", "2i", 0.4214, 0.7228, 0.9304], ["Cr", "2i", 0.1463, 0.4661, 0.2905], ["O", "2i", 0.0969, 0.2096, 0.4173], ["O", "2i", 0.1425, 0.4687, 0.7595], ["O", "2i", 0.2449, 0.3802, 0.1071], ["O", "2i", 0.3035, 0.0297, 0.8906], ["O", "2i", 0.3925, 0.7357, 0.3838]], "relaxed_in": "r²SCAN", "starting_structure": "a calculated one from the Open Quantum Materials Database", "slab": {"atoms": 51, "thickness_A": 14.8, "surface_cell": {"a": 5.3, "b": 7.86, "gamma": 81.9}}}, "values": {"surface_energy_J_per_m2": 0.46, "work_function_eV": 6.37, "tensile_surface_stress_averaged_over_directions_N_per_m": 0.3, "outer_atoms_move_out_from_slab_middle_A": {"O": 0.01}, "moment_within_spheres_of_topmost_atoms_μB": {"Cu": 0.55}, "their_moment_within_spheres_in_the_crystal_μB": {"Cu": 0.52}}, "ground_state": {"method": "r²SCAN", "program": "dft", "energy_above_hull_meV_per_atom": 49, "magnetic_order": "ferromagnetic", "kind_of_order_is_decided_in_this_method": false}, "notes_on_the_results": {"notes": ["In r²SCAN+U (U = 1 eV on Cr) the crystal is a metal. Here it's relaxed and cut without the U, which our slabs keep only for closed shells, or for magnets with a clear gap. The slab's d or f electrons may still have settled in other orbitals than the crystal's, which isn't checked directly.", "The remaining notes are on the crystal's structure and ground state.", "The magnetic order is undecided, since the lowest states are too close to rank with confidence."]}, "run_times": {"this_property": ["The learned potential PET-OMat, first guess at the structure, which DFT may not use (17 atoms): 13 s on 4 vCPUs (AMD EPYC).", "The learned potential PET-OMat, screening and relaxations of candidate slabs, 4 runs: from 76 s (at most 96 atoms, 1 face) to 5.8 min (at most 96 atoms, 15 faces) on 16 vCPUs (Intel Xeon), summing to 12 min.", "r²SCAN relaxation in a fixed cell, 3 runs (spin-polarised, cell with vacuum): from 93 s (51 atoms, 35 k-points, 6 steps) to 5.2 min (34 atoms, 49 k-points, 8 steps) on 16 vCPUs, summing to 9.5 min.", "r²SCAN single point, 6 runs (spin-polarised): from 79 s (17 atoms, 1,078 k-points) to 6.0 min (51 atoms, 77 k-points, cell with vacuum) on 16 vCPUs, summing to 20 min.", "r²SCAN single point with band energies (34 atoms, 121 k-points, bands at 38 k-points, spin-polarised, cell with vacuum): 7.1 min on 16 vCPUs (Intel Xeon).", "Together these used 13 vCPU-hours.", "These runs were for 3 cuts of its faces together."]}}